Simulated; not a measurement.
{"formula": "V5WMn4", "space_group": "P4/mmm", "property": "electric field gradients and quadrupole couplings", "method": {"name": "r²SCAN", "program": "dft", "known_error": "In our tests on 74 crystals, none a known magnet or with a U, 83 quadrupole couplings lay typically 10% from the measured ones, but small ones can be far off, and in four salts with nearly degenerate d orbitals Fe's Mössbauer splittings were mostly 1.6 to 3 times too large."}, "notes": ["The gradients are for atoms at rest. Vzz is the tensor's principal value of largest size. A coupling is the size of eQVzz/h, for the isotope's tabulated quadrupole moment Q (Stone, IAEA, INDC(NDS)-0833, 2021). A site's number counts its element's sites in the structure's order.", "Spin–orbit coupling is left out, which can move the gradients at and beside W. In our tests it moved some heavy elements' by next to nothing, and Bi's in Bi₂Se₃ by over half.", "We haven't compared a gradient at W with measurement, so the known error doesn't cover it.", "The gradients are those of the magnetic state, whose order, uneven filling of the orbitals or slight distortion can give a site a gradient or an asymmetry that the structure's symmetry forbids. Where it makes a site's atoms differ, the largest is given. An NQR line leaves out the hyperfine field of that order, which would split it.", "The remaining notes are on the crystal's structure and ground state.", "r²SCAN can give a metal moments that are too large, or that the real one lacks, and can choose the wrong order.", "r²SCAN's large moments on V made several metals' volumes over 5% too large in our tests."], "caution": "Some of these results are doubtful; see the notes after them.", "values": {"sites": {"V1": {"Vzz_1e21_V_per_m2": 0.05, "asymmetry": 0.0, "Vzz_axis": "along c", "isotope": "51V", "quadrupole_coupling_size_MHz": 0.062, "highest_NQR_line_MHz": 0.013}, "V2": {"Vzz_1e21_V_per_m2": 0.06, "asymmetry": 0.0, "Vzz_axis": "along c", "isotope": "51V", "quadrupole_coupling_size_MHz": 0.074, "highest_NQR_line_MHz": 0.016}, "V3": {"Vzz_1e21_V_per_m2": -0.02}, "W": {"Vzz_1e21_V_per_m2": 17.0, "asymmetry": 0.0}, "Mn1": {"Vzz_1e21_V_per_m2": -0.76, "asymmetry": 0.0, "isotope": "55Mn", "quadrupole_coupling_size_MHz": 6.04, "highest_NQR_line_MHz": 1.81}, "Mn2": {"Vzz_1e21_V_per_m2": -1.05, "asymmetry": 0.0, "isotope": "55Mn", "quadrupole_coupling_size_MHz": 8.37, "highest_NQR_line_MHz": 2.51}}}, "structure": {"cell": {"a": 3.005, "c": 14.943}, "sites": [["V", "1a", 0, 0, 0], ["V", "2g", 0, 0, 0.1985], ["V", "2g", 0, 0, 0.3967], ["W", "1d", 0.5, 0.5, 0.5], ["Mn", "2h", 0.5, 0.5, 0.0988], ["Mn", "2h", 0.5, 0.5, 0.2953]], "relaxed_in": "r²SCAN", "starting_structure": "a calculated one from the Alexandria database"}, "ground_state": {"method": "r²SCAN", "program": "dft", "energy_above_hull_meV_per_atom": 18, "magnetic_order": "antiferromagnetic"}, "notes_on_the_results": {"notes": ["At V1, a coarser mesh of k-points changes the gradient by 19%.", "At V2, a coarser mesh of k-points changes the gradient by 17%.", "By Löwdin's projections, V1's d orbitals hold 3.94 electrons, and dxy + dx²−y² − (dxz + dyz)/2 − dz² is −0.01, with z along the axis of Vzz; V2's d orbitals hold 3.93 electrons, and dxy + dx²−y² − (dxz + dyz)/2 − dz² is 0.00, with z along the axis of Vzz; V3's d orbitals hold 3.96 electrons, and dxy + dx²−y² − (dxz + dyz)/2 − dz² is 0.00, with z along the axis of Vzz. These counts move charge from anions to cations, so they compare only between sites with like neighbours, and to about 0.03 electron. A positive imbalance makes Vzz more positive, but uneven p orbitals, which aren't counted, often outweigh it.", "At W, Mn1 and Mn2, a coarser mesh of k-points may change the gradient by up to a quarter, or by 0.04 × 10²¹ V/m² where it is small.", "At V3 the asymmetry comes out as 0.00, with Vzz along c, and 51V's coupling and highest NQR line as 0.026 and 0.006 MHz. Only Vzz is given as a value, and it shows only that the gradient is near zero, since in a metal so small a one may be mostly the k-mesh's noise."]}, "run_times": {"this_property": ["r²SCAN single point with electric field gradients, 2 runs (20 atoms, spin-polarised): 81 s (324 k-points) and 2.4 min (900 k-points) on 16 vCPUs (AMD EPYC).", "r²SCAN single point (20 atoms, 324 k-points, spin-polarised): 1.9 min on 16 vCPUs (AMD EPYC).", "Together these used 90 vCPU-minutes."]}}